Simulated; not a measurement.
{"title": "On bare wurtzite ZnO(10-10), SnCl₄ converts the oxide: one Zn atom leaves with Cl ligands, and the rest of the reagent stays", "sort": "conversion", "process": "A model of a step in thermal atomic layer etching. Materials and reagents are varied systematically, so this pair needn't be a known or workable etch.", "surface": "bare wurtzite ZnO(10-10). The reacting atom is one of the top Zn atoms, chosen for its low coordination. It starts with 3 O as neighbours.", "notation": "Each energy is that of its equation's right side less the left, so it's negative where energy is released. What isn't in square brackets is a gas.", "series": [{"series": "On oxides, SnCl₄ converts the oxide: a metal atom leaves with Cl ligands, and the rest of the reagent stays", "what_changes": "the surface", "here": "bare wurtzite ZnO(10-10)"}, {"series": "On bare wurtzite ZnO(10-10), a reagent converts the oxide: one Zn atom leaves with Cl ligands, and the rest of the reagent stays", "what_changes": "the reagent", "here": "SnCl₄"}, {"series": "On bare wurtzite ZnO(10-10), MCl₄ converts the oxide: one Zn atom leaves with Cl ligands, and the rest of the reagent stays", "what_changes": "the central atom M", "here": "Sn"}], "method": {"slab": "The slab was cut from the bulk crystal, with 4 bilayers, of which the lowest 2 are held. Its back is bare and relaxed. For this record DFT relaxed all but the 64 held atoms of the slab's 128 (Zn₆₄O₆₄), in a periodic cell of 12.23 by 12.23 Å at 116° (1.34 nm²) that is 30 Å high.", "dft": "Plane-wave PAW DFT in our DFT code, with a cutoff of 570 eV (around which the plane waves fade out), the Γ point alone, Gaussian smearing of 0.02 eV and a dipole correction. Each gas is one molecule in a box, at the same cutoff. Structures were converged on r²SCAN+rVV10's own forces, to 0.03 eV/Å unless a doubt says otherwise, by our optimiser, in which a learned potential only chooses the next point. Each energy is then a single point with a search for lower electronic states, magnetic ones included. The values in HSE06-D3(BJ), rev-vdW-DF2, RPBE and ωB97M-V are such single points on r²SCAN+rVV10's structures, and not those methods' own minima or saddles. RPBE has no dispersion term, so can put a state that dispersion binds, as it does a large adsorbed molecule, far too high.", "search": "Each changed surface was searched with the potential PET-MAD-S 1.6, learned from r²SCAN without spin, with D3(BJ) added, in 432 relaxations from random starts, short hot dynamics, ligands placed anew and hops of anions. Only forms in which every ligand is whole and bonded to some metal atom or the new centre, and no other metal atom has moved by over 1.6 Å, were counted. Those counts include a deeper search, from new starts and with more moves of anions, for the surface with 1 Sn in place of its Zn atom, and 2 Cl adsorbed. Molecules' shapes and spins were searched with the learned potential OrbMol-v2. DFT relaxed the lowest one or few of each, and its own lowest is given. A lower form may exist."}, "known_errors": ["This sort of step hasn't been checked against measurements on surfaces.", "A search with twice the effort and another seed led DFT to a form of one of the changed surfaces over 0.1 eV lower in 11 of 46 repeated cases (by up to 1.33 eV). Those repeats were made without any deeper search. On halides, slabs with 1.5 to 2.1 times the atoms changed 12 cases' energies by 0.076 eV on average (2.1% of their mean size), and by at most 0.22. VASP, on the same structures and where it found the same total moments, changed 26 cases' energies by 0.035 eV on average (1.3% of their mean size), and by at most 0.18. A finer k-mesh changed 24 cases' energies by 0.007 eV on average (0.2% of their mean size), and by at most 0.08.", "With two or more ligands on the atom, one search alone can miss a far lower form. ", "Molecules and crystals passed our check of the changes between like cases, against measured or tabulated enthalpies, which include the vibrations that these energies lack. r²SCAN+rVV10's mean errors, with their shares of the enthalpies' mean size, were 0.17 eV (5%) for 19 sublimations of halides, 0.10 eV (9%) for 13 gaseous dimers and adducts, 0.31 eV (33%) for 9 gas reactions that each exchange two to four F for Cl (half of it from InF₃ alone) and 0.33 eV (35%) for 4 reactions that form gaseous acetylacetonates. In the first two groups its values mostly lie above the enthalpies. On r²SCAN+rVV10's structures the four shares were 4, 8, 50 and 52% in HSE06-D3(BJ); 11, 10, 39 and 46% in rev-vdW-DF2; 43, 42, 41 and 53% in RPBE; 4, 5, 35 and 24% in ωB97M-V.", "Energies are electronic ones, extrapolated to no smearing, with no zero-point, thermal or entropy terms and no spin–orbit coupling. They hold for this slab and coverage, and the slab's size wasn't varied for this case.", "These are differences between minima. No barrier was calculated, nor any decomposition of the ligands, and each gas is the one written molecule, though some would condense or form larger ones.", "A conversion counts from the free reagent and the bare surface, so it includes the binding of all that stays. The merely adsorbed reagent may lie far lower, so a negative value doesn't show that the oxide is etched."], "values": [{"quantity": "energy of the conversion", "definition": "[the starting surface] + SnCl₄ → [the surface with 1 Sn in place of its Zn atom, and 2 Cl adsorbed] + ZnCl₂", "eV": {"r²SCAN+rVV10": -1.67, "HSE06-D3(BJ)": -1.68, "rev-vdW-DF2": -1.53, "RPBE": -1.1, "ωB97M-V": -1.75}, "agreement": "The 4 methods with dispersion agree on the sign, and span 0.22 eV, or 13% of r²SCAN+rVV10's value. RPBE, without dispersion, has the same sign as r²SCAN+rVV10."}], "states": {"about": "All of these are r²SCAN+rVV10's, unless a key names another method. An atom's number is its place in the cell, and a bonded neighbour is any atom within about 1.3 times the sum of the covalent radii. A slab's gap and edges are those of the whole thin slab at its k-points, surface states and underside included, so they aren't the material's own. Where a molecule has no bound empty level, its LUMO is a state of its box. The dipole is the whole cell's, and is positive where its positive end is on top. Numbers differ from state to state. Positions are those of the reacting atom, its ligands and their bonded neighbours, or of the atoms around a vacancy, with the vacuum along +z.", "each": [{"state": "the starting surface", "formula": "Zn₆₄O₆₄", "bonded_neighbours_Å": {"Zn115": "O123 1.84, O107 1.91, O110 1.91"}, "bonds_that_tie_it_to_the_surface_Å": {"Zn115": [1.84, 1.91, 1.91]}, "bader_charges_e": {"Zn115": 1.25}, "gap_eV": {"r²SCAN+rVV10": 1.26, "HSE06-D3(BJ)": 2.55}, "band_edges_from_the_vacuum_eV": {"r²SCAN+rVV10": {"highest_filled": -5.91, "lowest_empty": -4.65}, "HSE06-D3(BJ)": {"highest_filled": -6.72, "lowest_empty": -4.17}}, "dipole_e_Å": -0.02, "positions_Å": "O107 -3.77 9.94 14.35; O110 -5.47 7.20 14.35; Zn115 -3.92 8.13 14.97; O123 -2.39 7.18 15.32"}, {"state": "SnCl₄", "formula": "SnCl₄", "bonded_neighbours_Å": {"Sn1": "Cl5 2.30, Cl4 2.30, Cl2 2.30, Cl3 2.30"}, "bader_charges_e": {"Sn1": 2.08, "Cl5": -0.52}}, {"state": "the surface with 1 Sn in place of its Zn atom, and 2 Cl adsorbed", "formula": "SnZn₆₃O₆₄Cl₂", "other_starts_relaxed_by_dft_lie_higher_by_eV": [0.49], "bonded_neighbours_Å": {"Sn128": "O122 2.00, O110 2.05, O107 2.05, O127 2.41, Cl129 2.48, Cl130 2.48"}, "bonds_that_tie_it_to_the_surface_Å": {"Sn128": [2.0, 2.05, 2.05, 2.41]}, "ligands'_bonds_to_metal_atoms_Å": ["Cl: Cl129–Zn115 2.43, Cl129–Sn128 2.48", "Cl: Cl130–Zn117 2.43, Cl130–Sn128 2.48"], "bader_charges_e": {"Sn128": 2.38, "Cl129": -0.58, "Cl130": -0.58, "sum over the ligands": -1.15}, "gap_eV": {"r²SCAN+rVV10": 1.26, "HSE06-D3(BJ)": 2.55}, "band_edges_from_the_vacuum_eV": {"r²SCAN+rVV10": {"highest_filled": -6.17, "lowest_empty": -4.9}, "HSE06-D3(BJ)": {"highest_filled": -7.01, "lowest_empty": -4.47}}, "dipole_e_Å": -0.2, "positions_Å": "O107 -3.78 9.94 14.26; O110 -5.48 7.20 14.26; Zn115 -2.29 10.86 15.30; Zn117 -5.65 5.45 15.30; O122 -2.74 7.39 15.20; O127 -6.45 9.70 15.23; Sn128 -4.42 8.44 15.50; Cl129 -3.57 10.04 17.20; Cl130 -5.48 6.97 17.20"}, {"state": "ZnCl₂", "formula": "ZnCl₂", "bonded_neighbours_Å": {"Zn1": "Cl3 2.05, Cl2 2.05"}, "bader_charges_e": {"Zn1": 1.09, "Cl2": -0.55, "Cl3": -0.55}, "homo_lumo_gap_eV": {"r²SCAN+rVV10": 5.9, "HSE06-D3(BJ)": 6.79}, "positions_Å": "Zn1 8.00 8.00 8.00; Cl2 9.57 6.68 8.10; Cl3 6.44 9.32 7.91"}]}, "run_times": ["r²SCAN+rVV10 relaxation in our DFT code, with the learned potential PET-MAD choosing the steps, 3 runs (128 to 130 atoms): 30 to 306 s each on 16 vCPUs (AMD EPYC, Intel Xeon).", "r²SCAN+rVV10 single point in our DFT code, with a search for lower electronic states, 3 runs (128 to 130 atoms): 71 to 132 s each on 16 vCPUs (AMD EPYC, Intel Xeon).", "search for low forms with the learned potential PET-MAD and D3(BJ), 3 runs (129 to 130 atoms): 1,409 to 2,186 s each on 16 vCPUs (AMD EPYC).", "search for low forms with the learned potential PET-MAD and D3(BJ), 2 runs (128 to 129 atoms): 1,570 to 2,413 s each on 32 vCPUs (AMD EPYC).", "rev-vdW-DF2 single point in our DFT code, with a search for lower electronic states, 2 runs (128 to 130 atoms): 40 to 74 s each on 16 vCPUs (AMD EPYC).", "RPBE single point in our DFT code, with a search for lower electronic states, 2 runs (128 to 130 atoms): 31 to 49 s each on 16 vCPUs (AMD EPYC).", "HSE06-D3(BJ) single point in our DFT code, with a search for lower electronic states (128 atoms): 13 s on one H200.", "ωB97M-V single point in our DFT code, with a search for lower electronic states (128 atoms): 30 s on one H100.", "search for a molecule's low forms with the learned potential OrbMol-v2, 2 runs (3 to 5 atoms): 13 to 17 s each on 8 vCPUs (AMD EPYC).", "r²SCAN+rVV10 relaxation of a molecule in our DFT code, with the learned potential OrbMol-v2 choosing the steps, 2 runs (3 to 5 atoms): 16 to 20 s each on 16 vCPUs (AMD EPYC).", "r²SCAN+rVV10 single point of a molecule in our DFT code, with a search for lower electronic states, 2 runs (3 to 5 atoms): 30 to 41 s each on 8 vCPUs (AMD EPYC).", "rev-vdW-DF2 single point of a molecule in our DFT code, with a search for lower electronic states, 2 runs (3 to 5 atoms): 20 to 23 s each on 8 vCPUs (AMD EPYC).", "RPBE single point of a molecule in our DFT code, with a search for lower electronic states, 2 runs (3 to 5 atoms): 10 to 12 s each on 8 vCPUs (AMD EPYC).", "HSE06-D3(BJ) single point of a molecule in our DFT code, with a search for lower electronic states (5 atoms): 11 s on one H200.", "ωB97M-V single point of a molecule in our DFT code, with a search for lower electronic states (5 atoms): 11 s on one H200.", "HSE06-D3(BJ) single point in our DFT code, with a search for lower electronic states (130 atoms): 330 s on 16 vCPUs (AMD EPYC).", "ωB97M-V single point in our DFT code, with a search for lower electronic states (130 atoms): 1,626 s on 16 vCPUs (Intel Xeon).", "HSE06-D3(BJ) single point of a molecule in our DFT code, with a search for lower electronic states (3 atoms): 24 s on 8 vCPUs (AMD EPYC).", "ωB97M-V single point of a molecule in our DFT code, with a search for lower electronic states (3 atoms): 72 s on 8 vCPUs (AMD EPYC)."]}